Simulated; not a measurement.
{"formula": "GdYO2", "space_group": "P6_3/mmc", "property": "magnetic moments under pressure", "method": {"name": "r²SCAN, from cells of slightly less and more volume with the shape and atoms relaxed, at 0 K", "program": "dft", "known_error": "In our tests of r²SCAN on three strongly magnetic metals, the net moment's fall with pressure was within 12% of the measured one in two of them, but three times too small in YFe₂, and in 29 crystals whose d ln m/d ln V was 1 or more, another meta-GGA found no magnetic order in half, and typically differed by a factor of two in the rest."}, "notes": ["The remaining notes are on the crystal's structure and ground state.", "Without a U, r²SCAN can turn an insulating oxide or halide with moments into a metal.", "r²SCAN can choose the wrong magnetic order in a metal."], "values": {"log_moment_slope_with_log_volume": 0.11, "hydrostatic_bulk_modulus_GPa": 107}, "structure": {"cell": {"a": 3.594, "c": 13.1}, "sites": [["Gd", "2c", "1/3", "2/3", 0.25], ["Y", "2a", 0, 0, 0], ["O", "4f", "1/3", "2/3", 0.0794]], "relaxed_in": "r²SCAN", "starting_structure": "a calculated one from the Materials Project"}, "ground_state": {"method": "r²SCAN", "program": "dft", "energy_above_hull_meV_per_atom": 98, "magnetic_order": "antiferromagnetic"}, "notes_on_the_results": {"notes": ["With 2% less and more volume (steps of 0.02 in ln V), and the shape and atoms relaxed, in the same magnetic order, the pressure changes by +2.22 and −2.06 GPa, which is a bulk modulus of 107 GPa. Each 1% of volume changes a by 0.41% and c by 0.18%.", "The integral of the spin density's size, which is 1.91 μB per atom, changes by −0.23% when squeezed and by +0.20% when stretched, so d ln m/d ln V is 0.11."]}, "run_times": {"this_property": ["r²SCAN relaxation in a fixed cell, 7 runs (16 atoms, 320 k-points, spin-polarised): from 93 s (3 steps) to 3.6 min (2 steps) on 16 vCPUs, summing to 20 min."]}}